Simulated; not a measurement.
{"material": "amorphous Mo₄₄B₄₀Ti₁₀W₆", "nominal_atomic_percent": {"B": 40.0, "Mo": 44.0, "Ti": 10.0, "W": 6.0}, "how_its_cells_were_made": "The learned potential PET-MAD-S 1.6 cooled 6 melts of about 100 atoms (starting temperature 3700 to 4200 K) at 100 to 120 K/ps, with its pressure corrected to DFT's, to 45% of their starting temperature, and then to 300 K in a few ps. VASP, in r²SCAN at one k-point, without spin, then relaxed each glass's atoms and volume at 0 K. So fast a quench leaves more disorder than a real glass has, and the composition may really crystallise or unmix.", "cell": "Number 5 of 6. One cell's values scatter about the glass's.", "atoms_in_the_cell": {"B": 40, "Mo": 44, "Ti": 10, "W": 6}, "structure": {"method": "A learned potential's quench, relaxed in r²SCAN by VASP.", "cubic_cell_side_angstrom": 10.615, "positions_angstrom": {"B": [[1.12, 7.17, 0.37], [9.55, 7.25, 8.18], [5.75, 7.62, 4.86], [10.24, 1.7, 2.14], [8.96, 7.18, 5.25], [5.66, 1.39, 10.54], [1.82, 1.54, 4.19], [1.87, 2.59, 7.5], [7.69, 1.5, 3.0], [7.91, 9.54, 10.21], [0.34, 7.83, 7.09], [10.13, 1.41, 9.65], [1.57, 7.25, 3.43], [9.16, 8.01, 6.71], [5.0, 1.14, 1.52], [3.49, 9.73, 8.96], [5.3, 9.29, 4.53], [7.24, 3.71, 9.91], [0.03, 1.27, 4.02], [8.44, 8.92, 1.3], [3.83, 5.11, 1.74], [4.62, 6.01, 0.45], [1.24, 4.2, 6.91], [8.51, 1.62, 7.26], [8.43, 4.46, 5.29], [1.03, 4.63, 5.12], [5.68, 4.56, 7.14], [2.05, 8.91, 3.05], [3.99, 9.11, 10.61], [6.65, 4.36, 5.47], [0.23, 9.66, 7.07], [2.47, 3.99, 1.64], [1.63, 3.78, 8.81], [8.63, 1.5, 1.61], [8.96, 7.89, 3.69], [4.97, 6.34, 7.48], [0.37, 4.45, 9.79], [2.97, 2.57, 9.13], [0.38, 8.9, 8.65], [7.56, 6.76, 10.32]], "Mo": [[9.39, 0.19, 5.77], [3.93, 7.4, 9.14], [1.05, 6.6, 8.84], [8.59, 6.64, 1.73], [0.1, 8.29, 2.12], [2.63, 5.27, 3.55], [7.55, 8.94, 5.42], [4.95, 8.57, 6.8], [9.36, 3.29, 0.43], [2.69, 3.2, 5.44], [6.86, 8.62, 2.94], [0.87, 3.28, 3.09], [7.75, 3.7, 7.42], [3.68, 0.9, 7.51], [1.35, 2.51, 0.26], [3.5, 4.43, 7.77], [9.06, 10.2, 8.35], [3.39, 8.0, 4.56], [3.49, 2.16, 2.77], [9.92, 0.02, 0.54], [7.81, 1.48, 9.64], [10.17, 3.07, 5.53], [3.46, 0.78, 10.58], [1.46, 0.37, 2.33], [2.66, 5.11, 10.28], [9.65, 7.95, 10.25], [6.97, 0.01, 1.27], [7.35, 6.11, 4.01], [5.43, 3.95, 3.47], [1.34, 0.48, 8.77], [7.3, 8.11, 8.49], [6.69, 2.68, 1.49], [5.84, 0.69, 3.69], [2.96, 7.31, 1.52], [6.66, 5.14, 1.19], [5.87, 7.93, 0.49], [4.72, 5.65, 5.38], [10.26, 2.95, 8.25], [6.6, 0.5, 6.96], [2.06, 6.29, 6.16], [4.09, 9.72, 2.19], [1.22, 0.83, 6.15], [9.08, 10.36, 3.19], [8.63, 3.69, 3.01]], "Ti": [[0.44, 5.35, 1.28], [10.27, 5.87, 3.92], [7.65, 2.21, 5.07], [7.25, 6.33, 6.66], [5.72, 10.1, 9.28], [5.07, 6.71, 2.78], [0.27, 8.58, 4.93], [10.02, 5.67, 6.64], [4.47, 3.46, 0.33], [2.31, 8.92, 7.18]], "W": [[5.45, 2.58, 8.62], [8.93, 5.39, 9.32], [5.98, 5.47, 9.24], [1.75, 9.13, 10.41], [3.55, 0.21, 4.94], [5.16, 2.65, 5.79]]}}, "density": {"method": "The volume that VASP's r²SCAN gave after the learned potential's quench.", "known_error": "Against 31 measured amorphous metals it was 3% high on average, and its root-mean-square error in a change was 9%.", "g_per_cm3": 8.66}, "resistivity": {"method": "Calculated by the Kubo–Greenwood formula, in r²SCAN without spin, by our plane-wave PAW DFT code, at 500 eV on a shifted 3×3×3 mesh. The formula's delta function is broadened to a half-width of 0.1 eV at 1/e of its height. The conductivity is averaged over the axes. The structure is VASP's relaxed one, with no thermal motion, so the temperature enters only by the Fermi function. Spin–orbit coupling, localisation beyond the cell, and a real sample's impurities, voids and surfaces are left out.", "known_error": "It narrowly missed our bar on 93 measured amorphous metals with under 40% of Mn, Fe and Co. It was about 10% low on average, and the root-mean-square error of the logarithm was 26% (32% among films), against 53% for one constant. By a split made afterwards, the 71 that are based on transition metals give 21% against 28%, with 83% of clearly different pairs in the right order, where our bar is 85%. All ten that measure over 300 µΩ cm came out at 0.4 to 0.7 of that. Only one of the 93 held nitrogen, and none was a boride or phosphide of an early transition metal.", "at_300_k_microohm_cm": 169.0, "at_other_broadenings_microohm_cm": {"0.05 eV": 192.0, "0.2 eV": 154.0, "0.4 eV": 151.0}, "notes_on_the_results": {"cautions": ["Among the checked alloys that were calculated at 100 to 200 µΩ cm, one constant did as well as this method (22%), so a small difference from another such alloy may not be real."]}}, "density_of_states": {"method": "Our sums over the same levels, in r²SCAN without spin, by our plane-wave PAW DFT code, each broadened by exp(−x²/s²) with s = 0.15 eV, and counting both spins.", "known_error": "It wasn't checked against measurements. A measured Sommerfeld coefficient is larger than the bare one, by the electrons' coupling to vibrations and spins.", "at_the_fermi_level_per_ev_and_atom": 0.45}, "run_times": ["r²SCAN ground state and Kubo–Greenwood sums in our DFT code (100 atoms): 113 s on 16 vCPUs (AMD EPYC)."]}